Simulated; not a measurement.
{"material": "amorphous SiO₂/largely crystalline HfO₂ with an oxide layer of 50% La and 50% Y", "family": "dipole layers between amorphous silica and largely crystalline hafnia", "design": {"dopant": "Y", "codopant": "La", "share": 50}, "added_cations_1e14_per_cm2": {"La": 3.63, "Y": 3.63}, "method": "Learned potentials made this structure. NEP89 quenched the two films, and PET-MAD relaxed them, and then, with every mass set to 25 u, melted the middle of the stack at 5000 K, held it at 3200 K for 4.5 ps, cooled it to 1400 K in 9 ps and then to 100 K, and relaxed it. r²SCAN at 500 eV (PAW, Γ point, dipole correction) then relaxed it for up to 12 steps, towards 0.12 eV/Å. Atoms tagged 0 stayed where the potentials put them, and those tagged 2 moved as one body. The undoped stacks' and crystalline oxides' values were calculated beforehand in the DFT code, with the same PAW files. A threshold shift is the vacuum step of a blank, which is the same stack with a layer of HfO₂, less this stack's.", "check_against_measurements": "This method missed its check: for six elements, differences between mean shifts were 0.32 V off, where 0.25 was allowed and predicting no change gives 0.44. That supports a large change's direction, and not its size. The other quantities are unchecked. Measured with Y alone, in other stacks: −0.14 V for 0.1 nm of its oxide, and −0.22 V for 0.7 nm (Zheng et al., IEEE Transactions on Electron Devices, 2022).", "limits": "There is no silicon channel, gate metal or fixed charge, and the layer was put at the interface by hand. The potentials have no explicit long-range electrostatics. PET-MAD's energies favour large dipoles more than r²SCAN's do, so it probably exaggerates differences between layers. The slab's free faces can set its gap. The melt's height is fixed by an assumed volume for each oxide, which the added thickness mostly repeats.", "note": "This is one small glass. Its step scatters from glass to glass by 0.6 to 1.2 V, depending on the layer, so only the mean of many is a prediction. A state's shares are as the DFT code divides it among the atoms, and another division would give other shares.", "zero_of_the_shifts": "The blank only adds HfO₂ to HfO₂, which should shift nothing, yet its vacuum step lies 0.26 ± 0.05 V from that of the stack with no layer, for an unknown cause. So the zero of these shifts is unsure by about that much, and those from the blank were mostly more negative than the measured ones.", "threshold_shift_of_all_cells_V": {"mean": -0.47, "standard_error": 0.073, "cells": 127, "mean_from_the_stack_with_no_layer": -0.209}, "r2SCAN": {"vacuum_step_hafnia_less_silica_eV": -0.608, "slab_gap_eV": 3.872, "highest_filled_state_shares": {"Si": 0.0, "O": 0.93, "Hf": 0.05, "La": 0.01, "Y": 0.01}, "lowest_empty_state_shares": {"Si": 0.0, "O": 0.42, "Hf": 0.53, "La": 0.02, "Y": 0.02}, "threshold_shift_V": -0.872, "largest_force_left_eV_per_angstrom": 0.102, "dopants": {"La": {"effective_coordination_number": 5.25, "oxygen_bond_angstrom": 2.403, "share_of_its_oxygens_on_Si": 0.45, "share_of_its_oxygens_on_Hf": 0.64}, "Y": {"effective_coordination_number": 5.16, "oxygen_bond_angstrom": 2.259, "share_of_its_oxygens_on_Si": 0.53, "share_of_its_oxygens_on_Hf": 0.58}}, "Si_O_Si_bridges": 40, "oxygens_on_one_Si": 16, "O_O_bonds": 0}, "structure_from_the_learned_potentials": {"cell_angstrom": [10.5, 10.5, 29.0], "elements": "Si O Si O O O O O O Si O O Si O O O Si O O O Si O O O Si O O O O O Si O Si Si Si Si Si Si O O O O O Si Si O O O Si O O Si O Si Si O O Si O Si O O O O Si O O O O O Si O O Hf O O O O O O O O Hf Hf O Hf O O Hf O O O O O O O O O Hf Hf Hf Hf Hf Hf Hf O Hf O O O O O Hf Hf Hf Hf O O O Hf O O O Hf O O O Hf O O O O O Hf Hf O O O O Hf O Hf O O O O O O O La O O Y La O O Y O Y Y O O La La", "tags": "00101001100001000111111100000101000011100011011011010110011001000110111021122122111211212121211222121211122111121121221122221122221212211212122111111111111111111111", "positions_angstrom": [[4.132, 8.754, 5.713], [2.688, 8.373, 5.011], [0.352, 10.393, 15.3], [7.721, 10.191, 6.074], [8.079, 2.042, 12.05], [3.812, 10.216, 6.321], [1.936, 1.716, 5.831], [6.79, 3.739, 10.397], [1.243, 9.201, 10.907], [5.612, 3.394, 6.425], [0.353, 2.418, 7.921], [10.269, 0.332, 6.427], [8.254, 7.881, 8.248], [9.306, 3.003, 10.084], [8.756, 3.938, 7.683], [3.432, 5.638, 8.131], [9.342, 2.672, 8.515], [0.303, 1.829, 12.375], [2.171, 6.831, 11.945], [6.22, 1.249, 9.833], [2.558, 8.328, 11.212], [4.214, 2.864, 9.999], [5.612, 0.45, 12.427], [1.354, 6.097, 9.639], [0.407, 1.832, 6.383], [3.043, 1.366, 8.101], [9.001, 9.326, 8.231], [4.945, 4.82, 6.002], [0.233, 7.231, 5.333], [9.299, 10.321, 14.76], [9.237, 6.753, 5.771], [3.272, 7.87, 9.79], [8.638, 3.799, 6.057], [2.546, 6.866, 8.756], [3.883, 5.871, 6.576], [1.753, 7.31, 5.858], [1.094, 5.806, 11.228], [8.138, 3.413, 11.265], [3.931, 0.262, 10.359], [9.83, 2.774, 5.556], [2.514, 5.866, 5.681], [5.71, 3.415, 8.029], [8.396, 4.661, 12.252], [3.807, 4.811, 16.34], [7.04, 8.724, 5.855], [3.749, 6.153, 15.465], [2.519, 3.827, 15.935], [8.46, 1.379, 8.037], [5.771, 2.822, 9.547], [1.81, 1.928, 10.364], [4.424, 7.41, 6.601], [7.548, 8.394, 11.111], [5.634, 8.903, 5.051], [8.82, 6.186, 12.716], [1.616, 2.647, 11.919], [9.16, 6.843, 7.394], [8.917, 5.226, 5.343], [3.244, 1.597, 9.692], [8.055, 7.559, 9.789], [3.354, 1.25, 6.532], [6.888, 8.104, 7.377], [10.176, 6.368, 11.794], [7.098, 3.296, 5.76], [4.581, 2.198, 6.021], [8.854, 0.055, 7.187], [3.958, 1.458, 15.438], [6.149, 9.129, 10.636], [1.863, 7.658, 7.478], [8.447, 9.627, 11.68], [9.08, 6.501, 14.287], [5.505, 0.124, 10.834], [8.114, 7.74, 5.108], [9.212, 1.507, 23.935], [1.03, 3.004, 20.029], [6.355, 3.781, 19.362], [6.403, 1.504, 23.985], [9.213, 5.009, 23.932], [8.393, 10.288, 18.192], [1.473, 3.256, 22.173], [3.968, 8.505, 23.936], [3.437, 7.815, 17.806], [2.554, 10.415, 17.987], [2.512, 1.889, 16.802], [0.007, 10.254, 23.561], [8.158, 8.472, 20.341], [8.28, 3.365, 19.389], [3.963, 1.512, 23.931], [5.013, 5.753, 19.832], [7.84, 1.506, 22.462], [10.219, 1.583, 19.641], [4.004, 6.755, 21.976], [2.894, 2.228, 12.751], [9.219, 8.508, 23.935], [1.236, 6.618, 18.895], [0.882, 7.206, 16.302], [3.96, 5.009, 23.936], [6.402, 5.005, 23.986], [3.998, 3.263, 21.976], [3.608, 10.362, 19.79], [5.257, 6.756, 23.561], [9.432, 10.232, 19.887], [2.592, 5.007, 22.46], [1.46, 8.478, 17.862], [9.877, 6.647, 19.886], [3.253, 6.529, 19.541], [6.723, 3.256, 22.172], [0.01, 6.756, 23.557], [7.104, 2.077, 17.85], [1.545, 9.881, 14.376], [4.138, 2.473, 17.898], [3.488, 5.103, 17.938], [9.249, 3.255, 21.978], [5.648, 2.192, 16.337], [4.985, 8.821, 16.822], [7.84, 5.006, 22.461], [6.531, 0.441, 18.957], [9.252, 10.254, 21.977], [1.154, 5.007, 23.983], [0.172, 8.758, 19.458], [4.48, 3.519, 19.627], [1.153, 1.505, 23.989], [6.409, 8.508, 23.987], [6.726, 10.255, 22.169], [5.252, 3.256, 23.559], [6.731, 7.865, 16.794], [7.247, 1.759, 15.171], [6.728, 6.757, 22.175], [5.26, 10.254, 23.56], [1.476, 10.256, 22.173], [4.003, 10.253, 21.978], [8.121, 5.318, 20.284], [9.253, 6.758, 21.975], [1.525, 3.004, 18.165], [2.595, 8.507, 22.462], [2.589, 1.507, 22.462], [2.513, 1.57, 20.391], [2.627, 4.681, 20.358], [1.479, 6.758, 22.167], [0.093, 9.528, 16.69], [0.003, 3.255, 23.562], [0.632, 1.403, 15.901], [7.845, 8.506, 22.463], [1.16, 8.505, 23.984], [2.814, 8.51, 20.299], [5.049, 1.357, 19.956], [4.199, 9.077, 15.073], [5.317, 9.262, 19.159], [7.613, 7.224, 12.24], [10.37, 4.613, 19.706], [2.522, 7.562, 14.357], [1.358, 4.264, 11.667], [7.83, 1.41, 20.327], [8.87, 1.487, 16.687], [10.267, 0.348, 10.82], [5.676, 0.17, 17.064], [9.066, 6.718, 18.063], [3.571, 0.33, 13.561], [9.182, 3.499, 17.58], [7.638, 0.576, 13.392], [8.974, 7.806, 16.118], [3.446, 8.914, 12.4], [5.254, 4.115, 16.112], [6.733, 6.946, 19.118], [0.609, 4.928, 17.192]]}, "structure_after_r2SCAN": {"cell_angstrom": [10.5, 10.5, 29.0], "elements": "Si O Si O O O O O O Si O O Si O O O Si O O O Si O O O Si O O O O O Si O Si Si Si Si Si Si O O O O O Si Si O O O Si O O Si O Si Si O O Si O Si O O O O Si O O O O O Si O O Hf O O O O O O O O Hf Hf O Hf O O Hf O O O O O O O O O Hf Hf Hf Hf Hf Hf Hf O Hf O O O O O Hf Hf Hf Hf O O O Hf O O O Hf O O O Hf O O O O O Hf Hf O O O O Hf O Hf O O O O O O O La O O Y La O O Y O Y Y O O La La", "tags": "00101001100001000111111100000101000011100011011011010110011001000110111021122122111211212121211222121211122111121121221122221122221212211212122111111111111111111111", "positions_angstrom": [[4.132, 8.754, 5.713], [2.688, 8.373, 5.011], [0.414, 10.303, 15.15], [7.721, 10.191, 6.074], [8.121, 1.853, 11.972], [3.812, 10.216, 6.321], [1.936, 1.716, 5.831], [6.795, 3.61, 10.409], [1.249, 9.226, 10.862], [5.612, 3.394, 6.425], [0.353, 2.418, 7.921], [10.269, 0.332, 6.427], [8.254, 7.881, 8.248], [9.318, 2.974, 10.087], [8.756, 3.938, 7.683], [3.432, 5.638, 8.131], [9.342, 2.672, 8.515], [0.321, 1.88, 12.399], [2.051, 6.853, 11.903], [6.175, 1.156, 9.726], [2.532, 8.322, 11.176], [4.217, 2.819, 10.002], [5.604, 0.398, 12.334], [1.335, 6.09, 9.589], [0.407, 1.832, 6.383], [3.043, 1.366, 8.101], [9.001, 9.326, 8.231], [4.945, 4.82, 6.002], [0.233, 7.231, 5.333], [9.351, 10.227, 14.635], [9.237, 6.753, 5.771], [3.275, 7.857, 9.78], [8.638, 3.799, 6.057], [2.546, 6.866, 8.756], [3.883, 5.871, 6.576], [1.753, 7.31, 5.858], [1.037, 5.784, 11.162], [8.141, 3.278, 11.272], [3.886, 0.218, 10.335], [9.83, 2.774, 5.556], [2.514, 5.866, 5.681], [5.71, 3.415, 8.029], [8.376, 4.505, 12.289], [3.901, 4.707, 16.183], [7.04, 8.724, 5.855], [3.881, 6.053, 15.322], [2.611, 3.728, 15.779], [8.46, 1.379, 8.037], [5.761, 2.752, 9.521], [1.782, 1.919, 10.347], [4.424, 7.41, 6.601], [7.491, 8.284, 11.087], [5.634, 8.903, 5.051], [8.762, 6.073, 12.636], [1.637, 2.655, 11.893], [9.16, 6.843, 7.394], [8.917, 5.226, 5.343], [3.219, 1.576, 9.693], [8.041, 7.499, 9.762], [3.354, 1.25, 6.532], [6.888, 8.104, 7.377], [10.06, 6.254, 11.634], [7.098, 3.296, 5.76], [4.581, 2.198, 6.021], [8.854, 0.055, 7.187], [4.055, 1.379, 15.29], [6.117, 9.048, 10.574], [1.863, 7.658, 7.478], [8.41, 9.478, 11.687], [9.094, 6.454, 14.168], [5.474, 0.046, 10.752], [8.114, 7.74, 5.108], [9.333, 1.382, 23.76], [1.121, 2.9, 19.867], [6.452, 3.63, 19.248], [6.524, 1.38, 23.811], [9.334, 4.885, 23.758], [8.491, 10.172, 18.004], [1.594, 3.131, 21.999], [4.089, 8.381, 23.762], [3.526, 7.708, 17.639], [2.658, 10.308, 17.814], [2.607, 1.786, 16.655], [0.128, 10.129, 23.387], [8.276, 8.356, 20.166], [8.383, 3.241, 19.224], [4.084, 1.387, 23.756], [5.121, 5.655, 19.64], [7.961, 1.382, 22.288], [10.281, 1.503, 19.444], [4.125, 6.63, 21.802], [2.933, 2.221, 12.681], [9.339, 8.383, 23.761], [1.337, 6.512, 18.736], [0.984, 7.106, 16.136], [4.081, 4.885, 23.762], [6.523, 4.88, 23.812], [4.118, 3.138, 21.802], [3.706, 10.246, 19.626], [5.378, 6.631, 23.387], [9.523, 10.129, 19.704], [2.712, 4.883, 22.286], [1.562, 8.379, 17.708], [9.978, 6.549, 19.719], [3.35, 6.414, 19.368], [6.844, 3.132, 21.998], [0.13, 6.632, 23.383], [7.212, 1.978, 17.699], [1.566, 9.793, 14.181], [4.241, 2.356, 17.74], [3.581, 4.984, 17.78], [9.37, 3.13, 21.804], [5.739, 2.106, 16.195], [5.077, 8.729, 16.684], [7.96, 4.882, 22.287], [6.627, 0.337, 18.778], [9.373, 10.13, 21.803], [1.274, 4.882, 23.809], [0.277, 8.663, 19.296], [4.574, 3.41, 19.474], [1.273, 1.38, 23.815], [6.53, 8.383, 23.813], [6.847, 10.131, 21.995], [5.373, 3.132, 23.385], [6.83, 7.795, 16.616], [7.348, 1.703, 15.039], [6.849, 6.633, 22.001], [5.381, 10.13, 23.386], [1.597, 10.132, 21.999], [4.123, 10.128, 21.804], [8.234, 5.203, 20.104], [9.373, 6.633, 21.801], [1.625, 2.888, 18.014], [2.716, 8.383, 22.288], [2.71, 1.382, 22.288], [2.602, 1.445, 20.217], [2.735, 4.561, 20.189], [1.6, 6.633, 21.993], [0.204, 9.43, 16.533], [0.124, 3.13, 23.388], [0.726, 1.304, 15.749], [7.965, 8.382, 22.289], [1.28, 8.38, 23.81], [2.915, 8.395, 20.127], [5.14, 1.228, 19.78], [4.241, 9.04, 14.963], [5.414, 9.154, 18.955], [7.513, 7.061, 12.16], [10.487, 4.513, 19.534], [2.626, 7.475, 14.27], [1.379, 4.269, 11.627], [7.928, 1.265, 20.163], [8.969, 1.414, 16.529], [10.228, 0.338, 10.925], [5.783, 0.075, 16.883], [9.178, 6.623, 17.895], [3.569, 0.282, 13.446], [9.273, 3.419, 17.418], [7.579, 0.418, 13.359], [9.046, 7.742, 15.983], [3.499, 8.842, 12.324], [5.353, 4.019, 15.959], [6.85, 6.829, 18.941], [0.711, 4.834, 17.04]]}, "run_times": ["melt and quench of 2 cells with the learned potential PET-MAD, 64 runs (164 atoms): 2,555 to 6,030 s each on 4 vCPUs (AMD EPYC, Intel Xeon).", "r²SCAN relaxation, 128 runs (164 atoms): 91 to 1,056 s each on 16 vCPUs (AMD EPYC, Intel Xeon).", "HSE06 single point, 4 runs (164 atoms): 394 to 1,043 s each on 16 vCPUs (AMD EPYC, Intel Xeon)."]}